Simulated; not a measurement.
{"formula": "C20H28Cu3N4O16", "space_group": "P-1", "property": "effective masses", "method": {"name": "r²SCAN+rVV10 without spin–orbit coupling or phonons, as the bare bands' conductivity masses, averaged over each edge's carriers at 300 K", "program": "The DFT code and BoltzTraP2 26.3.1"}, "notes": ["A carrier's mass is the harmonic mean over directions.", "The distance to the next band is the least at one k-point, among the states within 0.1 eV of the edge.", "A density-of-states mass is that of one band with both spins which would hold as many carriers.", "The moments are held in their order, which a real crystal may have lost at 300 K. Another order, even of nearly the same energy, can halve or double a heavy mass.", "Values are capped at 50 mₑ. A heavier mass is only rough, and the interpolation's noise can make it far too light.", "Coordinates of k are in the reciprocal axes of the conventional cell.", "The remaining notes are on the crystal's structure and ground state.", "r²SCAN binds monovalent Cu in oxides too weakly against divalent Cu and the metal, by about 0.1 eV for each Cu atom in our test against measurement. So it makes Cu₂O unstable against CuO and Cu, though the real one is stable.", "Without a U, the gap in r²SCAN+rVV10 of a compound with moments on an open d shell can be several times too narrow.", "r²SCAN+rVV10 can choose the wrong magnetic order, or give one to a crystal that really has none."], "caution": "Some of these results are doubtful; see the notes after them.", "values": {"electron_mass_mₑ": "over 50", "electron_masses_by_direction_mₑ": {"at 19° from b": "over 50", "at 25° from [111]": "over 50", "at 16° from [10−1]": "over 50"}, "electron_density_of_states_mass_mₑ": 17, "effective_density_of_conduction_states_at_300_K_per_cm3": 1.8e+21, "conduction_bottom_at": "zone-boundary point k = (0.5, 0, −0.5)", "distance_to_the_next_conduction_band_of_its_spin_eV": 0.0, "distance_to_the_conduction_bottom_of_the_other_spin_eV": 0.01, "hole_mass_mₑ": 4.1, "hole_masses_by_direction_mₑ": {"along [111]": 1.4, "at 25° from a": "over 50", "at 12° from [01−1]": "over 50"}, "hole_density_of_states_mass_mₑ": 5.3, "effective_density_of_valence_states_at_300_K_per_cm3": 3e+20, "valence_top_at": "zone-boundary point k = (0, 0.5, −0.5)", "distance_to_the_next_valence_band_of_its_spin_eV": 0.18, "distance_to_the_valence_top_of_the_other_spin_eV": 0.34}, "structure": {"cell": {"a": 7.559, "b": 8.784, "c": 10.204, "alpha": 98.8, "beta": 90.23, "gamma": 100.88}, "sites": [["N", "2i", 0.0003, 0.5928, 0.314], ["N", "2i", 0.3706, 0.7645, 0.3137], ["H", "2i", 0.0278, 0.1874, 0.7319], ["H", "2i", 0.0627, 0.452, 0.7764], ["H", "2i", 0.0695, 0.4757, 0.6237], ["H", "2i", 0.1003, 0.9536, 0.5026], ["H", "2i", 0.1501, 0.2441, 0.5939], ["H", "2i", 0.1536, 0.7737, 0.5251], ["H", "2i", 0.265, 0.0373, 0.8136], ["H", "2i", 0.2802, 0.5375, 0.9549], ["H", "2i", 0.2848, 0.7941, 0.966], ["H", "2i", 0.3192, 0.1339, 0.4172], ["H", "2i", 0.3752, 0.9336, 0.0724], ["H", "2i", 0.3685, 0.5785, 0.8216], ["H", "2i", 0.3947, 0.8103, 0.7041], ["H", "2i", 0.4276, 0.3074, 0.8021], ["Cu", "1a", 0, 0, 0], ["Cu", "2i", 0.2484, 0.5449, 0.3152], ["C", "2i", 0.0225, 0.2438, 0.6443], ["C", "2i", 0.1034, 0.2328, 0.2053], ["C", "2i", 0.1328, 0.8456, 0.45], ["C", "2i", 0.1667, 0.3012, 0.0783], ["C", "2i", 0.3011, 0.8849, 0.3764], ["C", "2i", 0.3873, 0.0554, 0.7598], ["C", "2i", 0.3817, 0.0396, 0.3693], ["C", "2i", 0.444, 0.524, 0.5612], ["C", "2i", 0.4607, 0.9299, 0.6989], ["C", "2i", 0.4771, 0.2062, 0.753], ["O", "2i", 0.0295, 0.0899, 0.1887], ["O", "2i", 0.1312, 0.2071, 0.9708], ["O", "2i", 0.1292, 0.3199, 0.3155], ["O", "2i", 0.2465, 0.4405, 0.0908], ["O", "2i", 0.2764, 0.6015, 0.8842], ["O", "2i", 0.2764, 0.9007, 0.0081], ["O", "2i", 0.2971, 0.5613, 0.5405], ["O", "2i", 0.4883, 0.4777, 0.3253]], "relaxed_in": "r²SCAN+rVV10", "starting_structure": "a measured one from the Crystallography Open Database"}, "ground_state": {"method": "r²SCAN+rVV10", "program": "dft", "energy_above_hull_meV_per_atom": 167, "magnetic_order": "ferrimagnetic", "kind_of_order_is_decided_in_this_method": false}, "notes_on_the_results": {"notes": ["Electrons, whose edge lies at the zone-boundary point k = (0.5, 0, −0.5): 66 mₑ at 19° from b, 93 at 25° from [111] and 440 at 16° from [10−1], with a harmonic mean of 110. Their density-of-states mass, that of one band with both spins which would hold as many carriers as all their valleys do, is 17.5 mₑ. At the edge's own wavevector, the next band of its spin lies 0.08 eV higher. Among the states within 0.1 eV of the edge, that vertical distance falls to zero. The other spin's edge lies about 0.01 eV higher.", "Holes, whose edge lies at the zone-boundary point k = (0, 0.5, −0.5): 1.40 mₑ along [111], 55 at 25° from a and 500 at 12° from [01−1], with a harmonic mean of 4.10. Their density-of-states mass, that of one band with both spins which would hold as many carriers as all their valleys do, is 5.27 mₑ. At the edge's own wavevector, the next band of its spin lies 0.43 eV lower. Among the states within 0.1 eV of the edge, that vertical distance falls to about 0.18 eV. The other spin's edge lies about 0.34 eV lower.", "HSE06 puts the conduction bottom at Γ, so the electrons' masses may differ from these.", "The gap of these bands, 1.41 eV, is well under HSE06's, 4.00, but HSE06 can overstate the gaps of such compounds, so either may be the nearer.", "The remaining notes are on the crystal's structure and ground state.", "The magnetic order is undecided, since the lowest states are too close to rank with confidence."], "on_the_method": {"known_error": "We have no test on magnets or on bands as narrow as its electrons' and holes', whose masses depend strongly on the functional, and whose real carriers often hop as small polarons."}}, "run_times": {"this_property": ["r²SCAN+rVV10 single point with band energies, 5 runs (71 atoms, 64 k-points, spin-polarised): from 80 s (bands at 46 k-points) to 3.3 min (bands at 320 k-points) on 16 vCPUs (AMD EPYC), summing to 13 min.", "BoltzTraP2, band interpolation and Boltzmann transport (71 atoms, 8 bands, 573 irreducible k-points): 5 s on 4 vCPUs (Intel Xeon).", "Together these used 3.5 vCPU-hours."]}}